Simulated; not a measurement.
{"formula": "MnPO4", "space_group": "Pnma", "property": "vacancy", "of": {"defect": "P vacancy", "charge": 0}, "method": {"name": "r²SCAN+U (U = 1.7 eV on Mn) supercell, relaxed in a fixed cell", "program": "dft", "known_error": ""}, "notes": ["It is in an antiferromagnetic supercell of 96 atoms that repeats every 11.3 Å.", "No start put an electron or a hole on a chosen atom, so a lower state in which one is trapped may have been missed.", "In the compound the chemical potential of P is at most its element's, and wherever it is lower, the vacancy costs less by as much.", "Only the neutral defect was calculated, though in a crystal with a gap a charged one may cost less.", "The remaining notes are on the crystal's structure and ground state.", "In our tests on oxides, the gap in r²SCAN with a U missed measured ones by 0.5 eV on average, and was about as often too wide as too narrow.", "r²SCAN+U can choose the wrong magnetic order, or give one to a crystal that really has none."], "values": {"formation_energy_with_its_atom_put_in_its_element_eV": 11.33, "the_same_with_no_atom_moved_eV": 15.33, "element_as": "black P (space group Cmce; measured enthalpies usually start from red P or else from white P, which lies higher)", "change_of_net_moment_muB": 1.0}, "structure": {"cell": {"a": 9.681, "b": 5.941, "c": 4.812}, "sites": [["Mn", "4c", 0.2133, 0.25, 0.0839], ["P", "4c", 0.4023, 0.25, 0.6013], ["O", "4c", 0.0583, 0.25, 0.8505], ["O", "4c", 0.3773, 0.25, 0.2874], ["O", "8d", 0.1673, 0.5476, 0.2478]], "relaxed_in": "r²SCAN+U (U = 1.7 eV on Mn)", "starting_structure": "a calculated one from the Open Quantum Materials Database"}, "ground_state": {"method": "r²SCAN+U", "program": "dft", "energy_above_hull_meV_per_atom": 16, "magnetic_order": "antiferromagnetic"}, "notes_on_the_results": {"notes": ["Relaxing moves the nearest atoms: 4 O by between 0.47 Å inwards and 0.46 Å outwards. That counts only the distance from the site, and the whole move is up to 2.51 Å. The distances that shorten by 0.4 Å or more, to under 3.6 Å, are 1 O–O from 2.54 to 1.23 Å, 1 O–O from 2.56 to 1.40 Å, 1 Mn–O from 4.15 to 2.71 Å, 1 Mn–O from 4.19 to 2.82 Å, 1 Mn–O from 3.60 to 2.88 Å, 2 Mn–O from 3.36 to 2.94 Å and 12 more, which may include new bonds. One further Mn atom moves by 0.8 Å.", "The crystal's gap in r²SCAN+U is 1.49 eV, and the vacancy leaves 2.0 electrons in it, about 0.4 eV above the valence band.", "A learned potential (PET-OMat) gave DFT its first guess. It also pushed the atoms around this vacancy to look for other minima, and the lowest that it reached in that way led DFT to a higher form. Nine further starting structures for DFT had a new bond or two between the vacancy's anions, or one anion moved into the empty site. One of the first kind gave the lowest form. Also relaxed: the same site from a starting structure with bonded anions, 0.56 eV higher (its largest move is O's 0.85 Å, its shortest new contact is O–O at 1.26 Å and its highest filled level lies about 0.9 eV above the valence band); the same site from a starting structure with an anion in the empty site, 0.74 eV higher (its largest move is O's 1.57 Å and its shortest new contact is O–O at 1.34 Å); the same site from a starting structure with bonded anions, 0.82 eV higher (its largest move is O's 1.17 Å and its shortest new contact is O–O at 1.27 Å); the same site from a pushed guess, 0.94 eV higher; the same site from a starting structure with an anion in the empty site, 1.06 eV higher; the same site from a starting structure with bonded anions, 1.15 eV higher; the same site from a starting structure with bonded anions, 1.25 eV higher; the same site from a starting structure with an anion in the empty site, 1.30 eV higher; the same site from a starting structure with bonded anions, 2.02 eV higher; the same site from the undistorted crystal, 2.76 eV higher.", "The remaining notes are on the crystal's structure and ground state.", "The crystal lies 16 meV per atom above another structure of this formula, one built by analogy with a form of MnAsO₄, in space group P2_1/c."]}, "run_times": {"this_property": ["The learned potential PET-OMat, relaxations of a supercell with a vacancy (95 atoms, 1 defect position): 2.2 min on 16 vCPUs (Intel Xeon).", "r²SCAN+U relaxation in a fixed cell, 12 runs (4 k-points, spin-polarised): from 58 s (95 atoms, 13 steps) to 4.9 min (95 atoms, 11 steps) on 16 vCPUs, summing to 24 min.", "r²SCAN+U single point, 2 runs (24 atoms, spin-polarised): 24 s (16 k-points) and 49 s (64 k-points) on 4 vCPUs (Intel Xeon).", "r²SCAN+U single point, 9 runs (spin-polarised): from 44 s to 5.8 min (both of those: 95 atoms, 4 k-points) on 16 vCPUs, summing to 18 min.", "Together these used 12 vCPU-hours.", "Its runs, timed or not, include those on the perfect crystal, but not any shared ones behind its element's energy."]}}